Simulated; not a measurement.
{"formula": "Na9GdGe4S12", "space_group": "C2", "property": "Mössbauer parameters", "of": {"nucleus": "155Gd"}, "method": {"name": "r²SCAN", "program": "dft", "known_error": "In our tests its isomer shifts missed 17 measured ones by 0.02 mm/s on average, of a range of 0.7."}, "notes": ["The parameters are for atoms at rest. Velocities are for the γ ray of 86.5 keV. The coupling is eQVzz, for the ground level's tabulated quadrupole moment Q of +1270 mb (Stone, IAEA, INDC(NDS)-0833, 2021).", "The isomer shift is against a source in SmPd₃, from the density at the nucleus by a straight line that is fitted to the measured shifts of 17 sites. Thirteen of those sites are in closely related silicides, and none is in an oxide. In our tests on three metals, Vzz was 0.4 to 1.6 times the measured one.", "Spin–orbit coupling is left out, which can move the gradients at and beside Gd. In our tests it moved some heavy elements' by next to nothing, and Bi's in Bi₂Se₃ by over half.", "The gradients are those of the magnetic state, whose order, uneven filling of the orbitals or slight distortion can give a site a gradient or an asymmetry that the structure's symmetry forbids.", "The remaining notes are on the crystal's structure and ground state.", "The gap in r²SCAN is typically 20 to 30% too narrow, by our tests.", "r²SCAN can choose the wrong magnetic order, or give one to a crystal that really has none."], "caution": "The crystal's structure or ground state is in some doubt; see the notes after the results.", "values": {"sites": {"Gd": {"isomer_shift_mm_per_s": 0.49, "quadrupole_coupling_mm_per_s": -2.48, "Vzz_1e21_V_per_m2": -5.64, "asymmetry": 0.74, "Vzz_axis": "at 53° to its shortest bond (to S)"}}}, "structure": {"cell": {"a": 13.527, "b": 11.732, "c": 7.614, "beta": 105.58}, "sites": [["Na", "2a", 0, 0, 0], ["Na", "2a", 0, 0.3577, 0], ["Na", "2b", 0, 0.8679, 0.5], ["Na", "4c", 0.2427, 0.1846, 0.2373], ["Na", "4c", 0.2426, 0.0203, 0.747], ["Na", "4c", 0.2437, 0.8331, 0.246], ["Gd", "2b", 0, 0.4992, 0.5], ["Ge", "4c", 0.0268, 0.1753, 0.3627], ["Ge", "4c", 0.0312, 0.6814, 0.8652], ["S", "4c", 0.1079, 0.6707, 0.3732], ["S", "4c", 0.1119, 0.1818, 0.8681], ["S", "4c", 0.1204, 0.3393, 0.3813], ["S", "4c", 0.1227, 0.5225, 0.8579], ["S", "4c", 0.1241, 0.8352, 0.8713], ["S", "4c", 0.1273, 0.0262, 0.3685]], "relaxed_in": "r²SCAN", "starting_structure": "a guess, made by putting other elements into another crystal's structure, and relaxing or resizing it with learned potentials"}, "ground_state": {"method": "r²SCAN", "program": "dft", "energy_above_hull_meV_per_atom": 0, "magnetic_order": "ferromagnetic", "kind_of_order_is_decided_in_this_method": false}, "notes_on_the_results": {"notes": ["No hyperfine field is given, since in our tests at Eu and Gd its contact part was 3 to 8 times the whole measured field.", "The remaining notes are on the crystal's structure and ground state.", "The magnetic order is undecided, since the lowest states are too close to rank with confidence. The spins lie 7.6 Å or more apart and hardly couple, so they would be paramagnetic at all but the lowest temperatures."]}, "run_times": {"this_property": ["r²SCAN single point with electric field gradients (26 atoms, 80 k-points, spin-polarised): 3.4 min on 16 vCPUs (Intel Xeon)."]}}